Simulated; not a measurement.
{"formula": "Cu", "space_group": "Fm-3m", "property": "relaxed structure and ground state", "method": {"name": "revPBE+D3", "program": "dft", "in_general": "The crystal is relaxed with density functional theory in a plane-wave PAW code, using revPBE+D3, with spin. That is revPBE, a GGA functional, with the D3(BJ) correction for dispersion forces. DFT starts from a learned potential's guess (PET-MAD or PET-OMat) where that lies near the starting structure, and from the starting structure too where the guess goes far. A few collinear magnetic orders are tried wherever a moment survives, and the relaxation keeps the starting symmetry unless such an order lowers it. All this is at 0 K, for perfectly ordered crystals, without zero-point energy, spin–orbit coupling or a Hubbard U."}, "structure": {"cell": {"a": 3.529}, "sites": [["Cu", "4a", 0, 0, 0]], "relaxed_in": "revPBE+D3", "starting_structure": "a measured one from the Crystallography Open Database", "before_relaxation": {"space_group": "Fm-3m", "cell": {"a": 3.613}, "sites": [["Cu", "4a", 0, 0, 0]]}}, "values": {"volume_Å3_per_atom": 10.99, "density_g_per_cm3": 9.6, "formation_energy_eV_per_atom": 0.0, "band_gap_eV": 0.0, "magnetic_order": "none"}, "measured": ["Measured at 293 K: a = 3.613 Å (Suh et al., Journal of Materials Science, 1988; COD 9013014). The relaxed volume is 6.8% smaller."], "notes_on_the_results": {"notes": ["Relaxed Cu: space group Fm-3m, 1 atom in the primitive cell, 10.99 Å³ per atom, 9.60 g/cm³", "Neighbours: Cu has 12 Cu at 2.50 Å [cuboctahedron].", "Formation energy: 0.000 eV per atom, from fcc Cu (space group Fm-3m).", "Magnetism: no moments. No lower state came from starting with parallel spins.", "Band gap (revPBE+D3): none, so it is a metal. The density of states at the Fermi level, averaged over about 0.1 eV, is 0.29 per eV per atom."]}, "run_times": {"this_calculation": ["revPBE+D3 single point, 3 runs (1 atom): from 1 s (9×9×9 k-mesh, spin-polarised) to 1 s (17×17×17 k-mesh, light settings) on 4 vCPUs (AMD EPYC), summing to 3 s.", "revPBE+D3 relaxation, 2 runs (1 atom): 3 s (20×20×20 k-mesh, 5 steps) and 4 s (26×26×26 k-mesh, 4 steps) on 4 vCPUs (AMD EPYC).", "revPBE+D3 single point with band energies (1 atom, 16×16×16 k-mesh, bands at 515 k-points): 1 s on 4 vCPUs (AMD EPYC).", "s-dftd3, D3 dispersion energies at several volumes (1 atom): 1 s on 4 vCPUs (AMD EPYC).", "Together these used 48 vCPU-seconds."]}}